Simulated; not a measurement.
{"formula": "Na4MgGe2Se6", "space_group": "C2", "property": "surface energy and band edges", "of": {"face": "(0 1 0)", "terminations": ["Na, with 2 Se at 0.18 Å beneath it as cut", "Mg, with NaSe2 at 0.21 Å beneath it as cut"]}, "method": {"name": "r²SCAN on a slab", "program": "dft"}, "notes": ["The cut breaks 11.4 Na–Se (3.01 to 3.14 Å) and 3.8 Mg–Se (2.77 Å) bonds per nm², for the two new faces together.", "The slab's two sides differ, so its energy and stress are their means, and any pair of numbers is in the order of the terminations.", "The slab is bare and stoichiometric. A learned potential (PET-OMat) chose its cut.", "The remaining notes are on the crystal's structure and ground state.", "The gap in r²SCAN is typically 20 to 30% too narrow, by our tests."], "caution": "Some of these results are doubtful; see the notes after them.", "values": {"mean_surface_energy_J_per_m2": null, "ionisation_energy_eV": null, "electron_affinity_eV": null}, "structure": {"cell": {"a": 7.74, "b": 11.987, "c": 7.103, "beta": 106.85}, "sites": [["Na", "2a", 0, 0, 0], ["Na", "2a", 0, 0.3093, 0], ["Na", "2a", 0, 0.6753, 0], ["Na", "2b", 0, 0.8465, 0.5], ["Mg", "2b", 0, 0.485, 0.5], ["Ge", "4c", 0.1627, 0.1617, 0.5562], ["Se", "4c", 0.2255, 0.504, 0.2507], ["Se", "4c", 0.2292, 0.6507, 0.7207], ["Se", "4c", 0.2326, 0.3313, 0.7354]], "relaxed_in": "r²SCAN", "starting_structure": "a calculated one from the Materials Project", "slab": {"atoms": 39, "thickness_A": 18.0, "surface_cell": {"a": 7.1, "b": 7.74, "gamma": 73.1}}}, "ground_state": {"method": "r²SCAN", "program": "dft", "energy_above_hull_meV_per_atom": 0, "magnetic_order": "none"}, "notes_on_the_results": {"notes": ["As cut, the slab has an electric field inside, from a polar cut or from charge that passes between its sides, and it wasn't relaxed. Another termination of this face needn't have one. Such a field tilts a slab's levels, and makes its energy depend on its thickness. So its figures are unreliable, and none is given as a value."], "on_the_method": {"known_error": "None applies, since it gives no value."}}, "run_times": {"this_property": ["The learned potential PET-OMat, first guess at the structure, which DFT may not use (13 atoms): 10 s on 4 vCPUs (AMD EPYC).", "The learned potential PET-OMat, screening and relaxations of candidate slabs, 5 runs (at most 128 atoms): from 85 s (1 face) to 6.7 min (15 faces) on 16 vCPUs (AMD EPYC), summing to 14 min.", "r²SCAN single point, 18 runs: from 19 s (26 atoms, 36 k-points) to 11 min (130 atoms, 24 k-points, cell with vacuum) on 16 vCPUs (AMD EPYC), summing to 36 min.", "r²SCAN single point, 6 runs: from 18 s (13 atoms, 36 k-points) to 42 s (26 atoms, 24 k-points) on 4 vCPUs (AMD EPYC), summing to 2.9 min.", "r²SCAN relaxation in a fixed cell, 2 runs (6 k-points, cell with vacuum, 5 steps): 62 s (52 atoms) and 1.7 min (78 atoms) on 16 vCPUs.", "r²SCAN single point with band energies (78 atoms, 6 k-points, bands at 14 k-points, cell with vacuum): 2.6 min on 16 vCPUs (AMD EPYC).", "r²SCAN single point with band energies, 2 runs (13 atoms, bands at 1 k-point): 13 s (3×3×3 k-mesh) and 20 s (30 k-points) on 4 vCPUs.", "HSE06 single point with band energies (13 atoms, 30 k-points, bands at 5 k-points): 56 s on 16 vCPUs (AMD EPYC).", "HSE06 single point (52 atoms, 4 k-points, cell with vacuum): 2.4 min on 16 vCPUs (AMD EPYC).", "Together these used 16 vCPU-hours.", "These runs were for 7 cuts of its faces together."]}}